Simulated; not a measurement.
{"material": "amorphous SiO₂/largely crystalline HfO₂ with an oxide layer of 75% V and 25% Sc", "family": "dipole layers between amorphous silica and largely crystalline hafnia", "design": {"dopant": "V", "codopant": "Sc", "share": 25}, "added_cations_1e14_per_cm2": {"Sc": 1.81, "V": 5.44}, "method": "Learned potentials made this structure. NEP89 quenched the two films, and PET-MAD relaxed them, and then, with every mass set to 25 u, melted the middle of the stack at 5000 K, held it at 3200 K for 4.5 ps, cooled it to 1400 K in 9 ps and then to 100 K, and relaxed it. r²SCAN at 500 eV (PAW, Γ point, dipole correction) then relaxed it for up to 12 steps, towards 0.12 eV/Å. Atoms tagged 0 stayed where the potentials put them, and those tagged 2 moved as one body. The undoped stacks' and crystalline oxides' values were calculated beforehand in the DFT code, with the same PAW files. A threshold shift is the vacuum step of a blank, which is the same stack with a layer of HfO₂, less this stack's.", "check_against_measurements": "This method missed its check: for six elements, differences between mean shifts were 0.32 V off, where 0.25 was allowed and predicting no change gives 0.44. That supports a large change's direction, and not its size. The other quantities are unchecked. Measured with Sc alone, in other stacks: −0.05 V for a whole film of its oxide, with fixed charge taken out (Adachi et al., ECS Transactions 11(4), 157, 2007). No measured shift was compared for V.", "limits": "There is no silicon channel, gate metal or fixed charge, and the layer was put at the interface by hand. The potentials have no explicit long-range electrostatics. PET-MAD's energies favour large dipoles more than r²SCAN's do, so it probably exaggerates differences between layers. The slab's free faces can set its gap. The melt's height is fixed by an assumed volume for each oxide, which the added thickness mostly repeats.", "note": "This is one small glass. Its step scatters from glass to glass by 0.6 to 1.2 V, depending on the layer, so only the mean of many is a prediction. A state's shares are as the DFT code divides it among the atoms, and another division would give other shares.", "zero_of_the_shifts": "The blank only adds HfO₂ to HfO₂, which should shift nothing, yet its vacuum step lies 0.26 ± 0.05 V from that of the stack with no layer, for an unknown cause. So the zero of these shifts is unsure by about that much, and those from the blank were mostly more negative than the measured ones. This layer's mean shift is negative from the blank and positive from the stack with no layer, so the calculation doesn't show which way it moves a threshold.", "threshold_shift_of_all_cells_V": {"mean": -0.127, "standard_error": 0.072, "cells": 121, "mean_from_the_stack_with_no_layer": 0.141}, "r2SCAN": {"vacuum_step_hafnia_less_silica_eV": -0.927, "slab_gap_eV": 1.287, "highest_filled_state_shares": {"O": 0.95, "Si": 0.0, "Hf": 0.05, "Sc": 0.0, "V": 0.0}, "lowest_empty_state_shares": {"O": 0.24, "Si": 0.02, "Hf": 0.0, "Sc": 0.0, "V": 0.74}, "threshold_shift_V": -0.535, "largest_force_left_eV_per_angstrom": 0.081, "dopants": {"Sc": {"effective_coordination_number": 5.03, "oxygen_bond_angstrom": 2.097, "share_of_its_oxygens_on_Si": 0.11, "share_of_its_oxygens_on_Hf": 0.67}, "V": {"effective_coordination_number": 3.94, "oxygen_bond_angstrom": 1.724, "share_of_its_oxygens_on_Si": 0.26, "share_of_its_oxygens_on_Hf": 0.57}}, "Si_O_Si_bridges": 43, "oxygens_on_one_Si": 10, "O_O_bonds": 0}, "structure_from_the_learned_potentials": {"cell_angstrom": [10.5, 10.5, 30.0], "elements": "O Si O O O O O O O O O O O Si Si Si O O Si Si O O O O Si Si O Si Si O Si O Si O O O O Si O Si Si O O O Si O O O O O Si O O O O O O O Si O Si O Si O O Si Si Si Si O O O Hf O O Hf Hf O O O O O O O O O O O O Hf O O O Hf O Hf O O O O O O Hf O Hf O O Hf Hf Hf O O Hf O O O Hf Hf O O O O Hf O Hf Hf O Hf O Hf O Hf O O Hf Hf O O O Hf O O O Hf O O O O O O O Sc O O O O V V O V O V O O O V O Sc V O", "tags": "01100111000100001100110111110001100100111000001010010110000111100011001111121122222111212221111211212221112211212222112211212122112221122211121211111111111111111111111111", "positions_angstrom": [[9.02, 7.674, 6.204], [0.796, 6.762, 16.064], [3.381, 6.845, 10.731], [6.569, 7.898, 8.814], [5.704, 0.952, 7.856], [4.842, 0.762, 11.446], [2.247, 3.475, 18.918], [2.947, 1.726, 9.674], [7.184, 9.766, 6.267], [5.627, 4.313, 5.638], [6.888, 3.154, 7.523], [0.436, 4.076, 12.624], [9.786, 10.264, 6.164], [10.114, 6.482, 6.543], [3.222, 9.884, 6.485], [6.782, 3.162, 5.895], [8.953, 8.161, 13.499], [0.964, 7.854, 10.696], [4.653, 4.762, 6.904], [9.652, 3.538, 6.179], [4.822, 6.859, 12.872], [0.462, 9.789, 12.576], [3.261, 10.345, 8.037], [5.464, 2.665, 9.917], [5.909, 5.882, 12.134], [1.948, 6.751, 10.037], [1.944, 10.106, 10.435], [8.628, 7.265, 12.208], [9.175, 4.836, 8.801], [6.327, 1.685, 5.404], [5.993, 0.391, 6.332], [7.001, 10.169, 10.143], [1.484, 9.105, 11.595], [0.166, 2.249, 6.038], [3.303, 5.57, 6.48], [9.844, 6.25, 11.943], [5.41, 5.811, 7.87], [2.508, 6.942, 6.897], [6.741, 9.894, 12.751], [1.035, 4.453, 14.075], [7.718, 8.841, 9.516], [2.224, 7.022, 8.489], [3.272, 8.268, 6.404], [9.987, 6.098, 8.135], [8.67, 9.215, 6.695], [1.891, 0.118, 5.863], [8.356, 8.056, 10.795], [4.352, 3.371, 7.741], [0.929, 8.334, 15.643], [10.084, 5.055, 5.732], [0.534, 0.724, 6.567], [9.616, 4.23, 10.239], [1.067, 7.062, 6.185], [3.568, 2.99, 11.857], [7.375, 6.304, 12.595], [8.748, 9.251, 8.317], [8.274, 3.358, 5.323], [9.363, 3.619, 7.762], [5.638, 2.512, 8.329], [5.775, 5.999, 10.537], [5.921, 10.071, 11.349], [5.486, 4.378, 12.55], [0.052, 4.964, 11.322], [4.597, 10.316, 5.764], [0.81, 0.624, 8.196], [6.348, 6.304, 9.07], [4.165, 2.023, 10.693], [3.996, 7.808, 11.857], [2.168, 0.381, 9.086], [7.698, 5.417, 9.065], [5.056, 8.746, 11.1], [1.368, 5.307, 10.445], [0.372, 2.236, 19.337], [8.964, 9.184, 18.923], [7.269, 9.25, 21.05], [1.994, 0.764, 24.244], [2.084, 10.019, 20.43], [0.124, 8.77, 20.968], [3.743, 7.163, 24.676], [3.743, 9.97, 24.617], [7.242, 9.972, 24.624], [7.245, 1.913, 24.675], [3.744, 4.72, 24.622], [0.781, 3.161, 15.026], [7.013, 3.282, 20.755], [0.462, 3.494, 20.956], [8.983, 4.767, 22.668], [1.167, 6.339, 19.997], [8.992, 7.488, 22.861], [8.992, 0.766, 24.247], [5.492, 10.015, 22.663], [6.141, 1.524, 14.351], [8.037, 3.316, 15.252], [5.399, 9.809, 20.424], [8.942, 6.152, 19.473], [1.994, 6.014, 24.249], [6.264, 6.183, 19.781], [7.612, 4.345, 17.923], [8.982, 10.015, 22.662], [4.629, 9.792, 14.387], [7.241, 4.722, 24.63], [5.492, 4.766, 22.667], [5.494, 0.765, 24.248], [1.425, 8.892, 18.637], [2.003, 4.692, 20.577], [3.682, 8.792, 21.025], [3.743, 1.911, 24.674], [0.244, 3.351, 23.149], [1.142, 10.248, 17.09], [9.587, 1.906, 15.64], [1.991, 4.762, 22.666], [0.423, 0.735, 20.777], [3.745, 8.6, 23.146], [1.994, 2.236, 22.857], [5.494, 7.488, 22.863], [1.991, 10.011, 22.661], [10.442, 7.625, 19.293], [9.049, 10.306, 20.626], [0.241, 9.97, 24.614], [0.244, 7.163, 24.674], [3.933, 0.669, 20.083], [8.185, 1.519, 17.13], [0.244, 8.6, 23.144], [5.007, 6.136, 17.306], [7.243, 3.356, 23.151], [5.454, 4.46, 20.553], [7.245, 7.164, 24.677], [3.744, 3.351, 23.148], [3.739, 5.771, 19.494], [10.085, 9.549, 14.315], [0.245, 1.911, 24.673], [8.992, 6.017, 24.252], [5.496, 2.238, 22.862], [3.715, 3.673, 21.143], [7.092, 2.451, 18.775], [5.494, 6.016, 24.252], [8.994, 2.239, 22.86], [0.242, 4.721, 24.62], [6.868, 9.536, 15.834], [7.867, 10.11, 17.444], [6.536, 0.449, 18.948], [1.993, 7.485, 22.859], [5.117, 3.253, 18.95], [7.243, 8.605, 23.148], [10.156, 4.02, 18.346], [8.956, 0.672, 14.288], [3.024, 0.63, 16.593], [5.222, 8.534, 18.821], [5.86, 2.326, 16.887], [3.401, 2.079, 14.162], [3.016, 3.119, 16.538], [3.616, 1.891, 18.417], [0.286, 1.64, 17.305], [5.076, 3.945, 14.908], [10.035, 6.628, 17.188], [1.874, 0.828, 18.828], [5.03, 6.823, 18.82], [2.402, 1.879, 15.496], [0.476, 5.811, 14.754], [6.138, 10.223, 14.381], [2.081, 6.132, 16.794], [9.06, 5.223, 18.098], [9.663, 9.92, 16.488], [8.876, 1.609, 19.634], [1.018, 0.643, 15.112], [4.057, 3.721, 13.399], [2.683, 4.677, 13.803], [3.304, 4.879, 17.541], [6.376, 2.861, 15.398], [2.771, 8.638, 12.491]]}, "structure_after_r2SCAN": {"cell_angstrom": [10.5, 10.5, 30.0], "elements": "O Si O O O O O O O O O O O Si Si Si O O Si Si O O O O Si Si O Si Si O Si O Si O O O O Si O Si Si O O O Si O O O O O Si O O O O O O O Si O Si O Si O O Si Si Si Si O O O Hf O O Hf Hf O O O O O O O O O O O O Hf O O O Hf O Hf O O O O O O Hf O Hf O O Hf Hf Hf O O Hf O O O Hf Hf O O O O Hf O Hf Hf O Hf O Hf O Hf O O Hf Hf O O O Hf O O O Hf O O O O O O O Sc O O O O V V O V O V O O O V O Sc V O", "tags": "01100111000100001100110111110001100100111000001010010110000111100011001111121122222111212221111211212221112211212222112211212122112221122211121211111111111111111111111111", "positions_angstrom": [[9.02, 7.674, 6.204], [0.685, 6.632, 16.083], [3.309, 6.743, 10.811], [6.569, 7.898, 8.814], [5.704, 0.952, 7.856], [4.88, 0.773, 11.48], [2.187, 3.349, 18.953], [2.969, 1.706, 9.677], [7.184, 9.766, 6.267], [5.627, 4.313, 5.638], [6.888, 3.154, 7.523], [0.417, 4.007, 12.603], [9.786, 10.264, 6.164], [10.114, 6.482, 6.543], [3.222, 9.884, 6.485], [6.782, 3.162, 5.895], [8.884, 8.082, 13.51], [0.942, 7.836, 10.648], [4.653, 4.762, 6.904], [9.652, 3.538, 6.179], [4.885, 7.04, 12.829], [0.369, 9.701, 12.553], [3.261, 10.345, 8.037], [5.464, 2.666, 9.92], [5.866, 5.947, 12.12], [1.918, 6.709, 10.027], [1.878, 10.121, 10.429], [8.617, 7.203, 12.197], [9.175, 4.836, 8.801], [6.327, 1.685, 5.404], [5.993, 0.391, 6.332], [6.998, 10.125, 10.186], [1.426, 9.09, 11.563], [0.166, 2.249, 6.038], [3.303, 5.57, 6.48], [9.867, 6.221, 11.96], [5.41, 5.811, 7.87], [2.508, 6.942, 6.897], [6.528, 9.631, 12.754], [0.962, 4.347, 14.084], [7.726, 8.822, 9.523], [2.224, 7.022, 8.489], [3.272, 8.268, 6.404], [9.987, 6.098, 8.135], [8.67, 9.215, 6.695], [1.891, 0.118, 5.863], [8.366, 8.003, 10.783], [4.352, 3.371, 7.741], [0.806, 8.207, 15.68], [10.084, 5.055, 5.732], [0.534, 0.724, 6.567], [9.57, 4.213, 10.244], [1.067, 7.062, 6.185], [3.547, 2.925, 11.88], [7.375, 6.212, 12.549], [8.748, 9.251, 8.317], [8.274, 3.358, 5.323], [9.363, 3.619, 7.762], [5.638, 2.512, 8.329], [5.738, 6.023, 10.522], [5.845, 9.996, 11.319], [5.292, 4.513, 12.588], [0.03, 4.917, 11.321], [4.597, 10.316, 5.764], [0.81, 0.624, 8.196], [6.348, 6.304, 9.07], [4.183, 1.998, 10.698], [3.939, 7.839, 11.796], [2.168, 0.381, 9.086], [7.698, 5.417, 9.065], [4.865, 8.796, 10.894], [1.313, 5.268, 10.398], [0.29, 2.1, 19.379], [8.921, 9.053, 18.933], [7.205, 9.108, 21.067], [1.927, 0.62, 24.281], [2.023, 9.88, 20.467], [0.047, 8.617, 20.998], [3.676, 7.018, 24.713], [3.676, 9.825, 24.654], [7.175, 9.827, 24.661], [7.178, 1.769, 24.712], [3.677, 4.576, 24.659], [0.704, 3.038, 15.009], [6.939, 3.128, 20.784], [0.4, 3.348, 20.987], [8.917, 4.623, 22.705], [1.115, 6.206, 20.03], [8.926, 7.344, 22.897], [8.926, 0.622, 24.284], [5.425, 9.871, 22.7], [6.106, 1.237, 14.429], [7.952, 3.13, 15.265], [5.337, 9.655, 20.45], [8.882, 6.034, 19.499], [1.927, 5.87, 24.286], [6.209, 6.016, 19.782], [7.549, 4.199, 17.953], [8.916, 9.871, 22.699], [4.514, 9.575, 14.569], [7.175, 4.578, 24.667], [5.426, 4.622, 22.704], [5.428, 0.621, 24.285], [1.362, 8.768, 18.663], [1.938, 4.549, 20.627], [3.619, 8.649, 21.052], [3.677, 1.766, 24.711], [0.178, 3.207, 23.185], [1.105, 10.151, 17.129], [9.521, 1.734, 15.679], [1.924, 4.618, 22.703], [0.354, 0.587, 20.814], [3.679, 8.456, 23.182], [1.928, 2.092, 22.894], [5.427, 7.343, 22.9], [1.924, 9.867, 22.698], [10.397, 7.487, 19.33], [8.991, 10.152, 20.668], [0.175, 9.826, 24.651], [0.178, 7.018, 24.711], [3.871, 0.519, 20.101], [8.096, 1.384, 17.154], [0.177, 8.455, 23.181], [4.897, 5.964, 17.332], [7.177, 3.212, 23.188], [5.389, 4.314, 20.592], [7.178, 7.02, 24.714], [3.678, 3.207, 23.185], [3.665, 5.656, 19.543], [10.048, 9.447, 14.317], [0.179, 1.767, 24.71], [8.926, 5.872, 24.288], [5.429, 2.094, 22.899], [3.646, 3.53, 21.172], [7.021, 2.31, 18.804], [5.428, 5.871, 24.289], [8.927, 2.095, 22.897], [0.176, 4.576, 24.656], [6.846, 9.321, 15.867], [7.813, 9.965, 17.483], [6.468, 0.299, 18.959], [1.927, 7.341, 22.896], [5.05, 3.111, 18.989], [7.176, 8.461, 23.185], [10.101, 3.904, 18.384], [8.919, 0.555, 14.265], [2.965, 0.552, 16.64], [5.169, 8.376, 18.842], [5.769, 2.169, 16.926], [3.289, 1.962, 14.161], [2.928, 3.048, 16.52], [3.539, 1.759, 18.468], [0.269, 1.545, 17.32], [5.043, 3.699, 14.863], [9.917, 6.48, 17.18], [1.803, 0.7, 18.882], [4.964, 6.667, 18.844], [2.321, 1.785, 15.51], [0.379, 5.694, 14.759], [6.034, 9.946, 14.437], [1.963, 6.02, 16.832], [8.986, 5.09, 18.132], [9.606, 9.907, 16.484], [8.808, 1.449, 19.65], [0.982, 0.51, 15.128], [3.991, 3.656, 13.416], [2.623, 4.594, 13.877], [3.182, 4.765, 17.596], [6.324, 2.616, 15.424], [2.719, 8.648, 12.46]]}, "run_times": ["melt and quench of 2 cells with the learned potential PET-MAD, 64 runs (170 atoms): 3,135 to 6,532 s each on 4 vCPUs (AMD EPYC).", "r²SCAN relaxation, 127 runs (170 atoms): 95 to 1,466 s each on 16 vCPUs (AMD EPYC, Intel Xeon).", "HSE06 single point, 4 runs (170 atoms): 606 to 835 s each on 16 vCPUs (AMD EPYC)."]}